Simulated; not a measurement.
{"formula": "La2CoZn16", "space_group": "R3m", "property": "relaxed structure and formation energy", "method": {"name": "r²SCAN", "program": "dft", "known_error": "On magnetic metals in our tests, it missed measured formation enthalpies by 0.08 eV per atom and volumes by 2% on average. Its competing phases and elements may have used any of our builds. Put on one zero, their energies agreed within 0.13 meV per atom in nine of ten, but about one magnetic run in fifty ended in another state."}, "notes": ["A learned potential took the relaxation's first steps, and DFT finished it. No distortion of lower symmetry was looked for, except any that an order of spins or orbitals brings, so the crystal may be unstable against one.", "The hull is built from a list of measured and predicted phases of these elements, in the same method. Most of those were relaxed by a learned potential and then loosely by DFT, which in a few left the potential's cell as it was.", "In our tests the cohesive energies of 22 transition metals missed by 0.4 eV per atom on average, and a compound carries its elements' errors in proportion.", "The states at the Fermi level are averaged over about 0.1 eV.", "A label such as La1 counts that element's sites, in the structure's order.", "The formation energy is relative to double hcp La, ferromagnetic fcc Co (lower in r²SCAN than its usual form) and hcp Zn.", "Our list of phases has no other structure of this formula, so none was compared.", "r²SCAN puts the magnetic metals Cr, Fe and Co too low in energy beside many of their compounds, so one that has been made can seem unstable, most of all where that element is among its competing phases. In our tests, the formation energies of CoSb, Co₂P, Zr₂Co, HfCo₂, FeGe, FeSi and Cr₃Si lay about 0.1 to 0.2 eV per atom above measured ones, but those of Pt's alloys with Cr or Fe (CrPt₃, FePt, FePt₃ and Fe₃Pt) lay about as far below.", "r²SCAN can give a metal moments that are too large, or that the real one lacks, and can choose the wrong order."], "structure": {"cell": {"a": 8.991, "c": 13.153}, "sites": [["La", "3a", 0, 0, 0], ["La", "3a", 0, 0, 0.3279], ["Co", "3a", 0, 0, 0.5661], ["Zn", "3a", 0, 0, 0.7591], ["Zn", "9b", 0.1613, 0.8387, 0.495], ["Zn", "9b", 0.1658, 0.8342, 0.1503], ["Zn", "9b", 0.169, 0.831, 0.8417], ["Zn", "18c", -0.0001, 0.2843, 0.6615]], "relaxed_in": "r²SCAN", "before_relaxation": {"source": "a guess, made by putting other elements into a known structure and scaling its cell", "space_group": "R3m", "cell": {"a": 9.076, "c": 13.267}, "sites": [["La", "3a", 0, 0, 0], ["La", "3a", 0, 0, 0.3272], ["Co", "3a", 0, 0, 0.5587], ["Zn", "3a", 0, 0, 0.7586], ["Zn", "9b", 0.1632, 0.8368, 0.4914], ["Zn", "9b", 0.1661, 0.8339, 0.1466], ["Zn", "9b", 0.1699, 0.8301, 0.8405], ["Zn", "18c", 0, 0.2841, 0.6575]]}}, "values": {"formation_energy_eV_per_atom": -0.256, "energy_above_hull_meV_per_atom": 32, "cohesive_energy_eV_per_atom": 2.16, "band_gap_eV": 0.0, "states_at_fermi_level_per_eV_per_atom": 0.35, "unenhanced_sommerfeld_coefficient_mJ_per_K2_per_mol_of_atoms": 0.83, "density_g_per_cm3": 7.48, "volume_Å3_per_atom": 16.15, "magnetic_order": "antiferromagnetic", "kind_of_order_is_decided_in_this_method": true, "net_moment_μB_per_formula_unit": 0.0, "dimensions_of_bonding": 3, "is_polar": true, "nearest_neighbours_Å": {"Co–Zn": 2.54, "Zn–Zn": 2.55, "La–Co": 3.13, "La–Zn": 3.17}, "neighbours": {"La1": "19 Zn at 3.17 to 3.50 Å", "La2": "1 Co at 3.13 Å and 18 Zn at 3.24 to 3.48 Å", "Co": "13 Zn at 2.54 to 2.85 Å and 1 La at 3.13 Å", "Zn1": "1 Co at 2.54 Å, 12 Zn (3 at 2.83, 3 at 2.85 and 6 at 2.86 Å) and 1 La at 3.17 Å", "Zn2": "9 Zn at 2.55 to 2.83 Å, 1 Co at 2.68 Å and 2 La at 3.34 and 3.50 Å [icosahedron]", "Zn3": "8 Zn at 2.57 to 2.82 Å, 1 Co at 2.83 Å and 3 La (1 at 3.25, 1 at 3.32 and 1 at 3.48 Å) [distorted icosahedron]", "Zn4": "9 Zn at 2.59 to 2.85 Å and 3 La (1 at 3.25, 1 at 3.36 and 1 at 3.44 Å) [distorted icosahedron]", "Zn5": "9 Zn at 2.55 to 2.86 Å, 1 Co at 2.85 Å and 2 La at 3.24 Å [distorted icosahedron]"}, "lowest_mixture_of_other_formulas": [{"formula": "La2Zn17", "space_group": "R-3m", "share_of_atoms": 0.571, "formation_energy_eV_per_atom": -0.298, "structure_is_from": "the Materials Project"}, {"formula": "La3Zn22", "space_group": "I4_1/amd", "share_of_atoms": 0.376, "formation_energy_eV_per_atom": -0.314, "structure_is_from": "the Materials Project"}, {"formula": "Co", "share_of_atoms": 0.053}], "energy_above_that_mixture_meV_per_atom": 32}, "run_times": {"relaxation_and_ground_state": ["The learned potential PET-OMat, first guess at the structure, which DFT may not use (19 atoms): 7 s on 4 vCPUs (AMD EPYC).", "r²SCAN single point, 2 runs (19 atoms): 20 s (32 k-points, spin-polarised) and 29 s (112 k-points, light settings) on 4 vCPUs.", "r²SCAN single point, 8 runs (spin-polarised): from 22 s (19 atoms, 128 k-points, light settings) to 3.3 min (38 atoms, 144 k-points) on 16 vCPUs, summing to 9.7 min.", "r²SCAN relaxation, 4 runs (spin-polarised): from 38 s (19 atoms, 112 k-points, 5 steps) to 3.9 min (38 atoms, 144 k-points, 3 steps) on 16 vCPUs (Intel Xeon), summing to 7.7 min.", "r²SCAN single point with band energies (38 atoms, 144 k-points, bands at 144 k-points, spin-polarised): 7.9 min on 16 vCPUs (Intel Xeon).", "Together these used 6.8 vCPU-hours."]}}